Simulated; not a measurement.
{"formula": "NaUVO5", "space_group": "C2/c", "property": "refractive index and optical absorption", "method": {"name": "r²SCAN+U by independent particles, moved to HSE06's gap, without excitons, local fields, phonons or spin–orbit coupling", "program": "dft", "known_error": "We have no test on magnets, and in our tests on 54 other crystals with direct gaps over 1.2 eV, it missed the refractive index measured below the gap by 3% on average."}, "notes": ["Spin–orbit coupling, which is left out, splits a partly filled f shell, and may change the gap and this spectrum markedly.", "HSE06 can hold up moments and open a false gap in a compound that is really a metal, as many with one d electron or a mixed valence are.", "The onsets share the error of HSE06's gap. We have no test on such magnets, and in our tests on four magnetic dioxides of actinides HSE06 missed the measured gap by 0.3 eV on average.", "Coordinates of k are in the reciprocal axes of the conventional cell.", "The remaining notes are on the crystal's structure and ground state.", "The ground state's moments on uranium are the spins alone, without the orbital moments that spin–orbit coupling brings. The real moments on uranium, and their order, may be quite different, or they may vanish.", "In our tests on oxides, the gap in r²SCAN with a U missed measured ones by 0.5 eV on average, and was about as often too wide as too narrow.", "r²SCAN+U can choose the wrong magnetic order, or give one to a crystal that really has none."], "values": {"refractive_index_at_long_wavelengths": 2.11, "electronic_permittivity": 4.47, "refractive_index_at_589_nm": 2.42, "refractive_index_at_589_nm_by_polarisation": {"along c": 2.21, "perpendicular to the bc plane": 2.51, "along b": 2.54}, "birefringence_at_long_wavelengths": 0.133, "birefringence_at_589_nm": 0.326, "abbe_number": null, "onset_of_direct_absorption_at_1_per_μm_eV": 2.26, "onset_above_band_gap_eV": 0.19, "onset_of_direct_absorption_at_10_per_μm_eV": 2.32, "direct_absorption_at_589_nm_per_μm": 0, "efficiency_of_an_ideal_solar_cell_0.5_μm_thick_by_direct_absorption_percent": 15.6}, "structure": {"cell": {"a": 6.991, "b": 9.421, "c": 7.837, "beta": 112.94}, "sites": [["Na", "4e", 0, 0.3335, 0.25], ["U", "4a", 0, 0, 0], ["V", "4e", 0, 0.6785, 0.25], ["O", "4e", 0, 0.0845, 0.25], ["O", "8f", 0.1074, 0.2058, 0.6294], ["O", "8f", 0.1747, 0.4388, 0.9141]], "relaxed_in": "r²SCAN+U (U = 1 eV on uranium and 1 eV on V)", "starting_structure": "a calculated one from the Alexandria database"}, "ground_state": {"method": "r²SCAN+U", "program": "dft", "energy_above_hull_meV_per_atom": 57, "magnetic_order": "ferromagnetic"}, "notes_on_the_results": {"notes": ["Every transition is moved up by 1.44 eV, which makes the least direct gap 2.26 eV, as in HSE06. The band gap in HSE06 is 2.07 eV, and without phonons nothing is absorbed between the two.", "The transition across r²SCAN+U's least direct gap, at a point near k = (0.39, 0.51, −0.49), is weak: its Kane energy 2|p|²/m is 0.04 eV, as a mean over polarisations. No transition at that point up to 3.0 eV higher has a mean Kane energy of 1 eV. But absorption is strong just above that gap, so the transition across the least direct gap doesn't describe the edge.", "The polarisations' onsets lie close together: their spread, from where one reaches 1 per μm to where all do, is 0.02 eV.", "Up to 9 eV, the mean ε₂, smoothed by 0.1 eV, has a peak of 3.1 at 2.6 eV.", "The mean index rises by 0.2622 from 656 to 486 nm, for an Abbe number of 5.4, which doesn't count, since the crystal absorbs at or near those wavelengths.", "Sunlight (AM1.5G) offers 13.0 mA/cm² above the band gap of 2.07 eV, of which a film 500 nm thick on a mirror, with no reflection at its front, absorbs 9.6 by direct transitions. With only the radiative loss of a perfect absorber with that gap, a film's efficiency would be 15.6%. That is as uncertain as the absorption near the edge.", "The shift exceeds the gap that it corrects, so the strength of the absorption near the edge is uncertain. Where that absorption is strong, the index is uncertain too, even at long wavelengths. In a magnet one shift for all transitions is crude, and those within an ion's own shell, which colour many such crystals, are missing. With uranium, spin–orbit coupling could lower the edge by anything from almost nothing to about 1.2 eV, and no value from this spectrum is corrected for that. If p, d or f levels of uranium form a band edge, spin–orbit coupling mixes them, which can brighten a weak or forbidden transition, though not one that parity forbids. r²SCAN+U misplaces the f levels of uranium, so the transitions from or to them are unreliable."]}, "run_times": {"this_property": ["HSE06 single point with band energies, 2 runs (16 atoms, 30 k-points, bands at 6 k-points, spin-polarised): 3.4 to 3.6 min each on 16 vCPUs (Intel Xeon).", "PBEsol+U single point, 2 runs (16 atoms, 12 k-points, spin-polarised): 11 to 16 s each on 4 vCPUs (Intel Xeon).", "PBEsol+U search for the lowest filling of the orbitals (16 atoms, 12 k-points, spin-polarised, light settings): 2.3 min on 4 vCPUs (Intel Xeon).", "r²SCAN+U single point with independent-particle optics, 2 runs (16 atoms, 192 k-points, spin-polarised): 1.8 min (1 k-point for the optics, 56 empty bands) and 14 min (85 empty bands, k·p interpolation between the k-points) on 16 vCPUs (Intel Xeon).", "Together these used 6.3 vCPU-hours."]}}